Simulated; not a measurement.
{"formula": "Ti6Fe5Pt", "space_group": "Cmmm", "property": "relaxed structure and formation energy", "method": {"name": "r²SCAN", "program": "dft", "known_error": "On magnetic metals in our tests, it missed measured formation enthalpies by 0.08 eV per atom and volumes by 2% on average. Its competing phases and elements may have used any of our builds. Put on one zero, their energies agreed within 0.13 meV per atom in nine of ten, but about one magnetic run in fifty ended in another state."}, "notes": ["A learned potential took the relaxation's first steps, and DFT finished it. No distortion of lower symmetry was looked for, except any that an order of spins or orbitals brings, so the crystal may be unstable against one.", "The values with spin–orbit coupling rest on a further run, with no atom moved and the spins started along c. All the others leave it out.", "The hull is built from a list of measured and predicted phases of these elements, in the same method. Most of those were relaxed by a learned potential and then loosely by DFT, which in a few left the potential's cell as it was.", "In our tests the cohesive energies of 22 transition metals missed by 0.4 eV per atom on average, and a compound carries its elements' errors in proportion.", "The states at the Fermi level are averaged over about 0.1 eV.", "A label such as Ti1 counts that element's sites, in the structure's order.", "The formation energy is relative to ω-Ti (lower in r²SCAN than its usual form), ferromagnetic bcc Fe and fcc Pt.", "Our list of phases has no other structure of this formula, so none was compared.", "r²SCAN puts the magnetic metals Cr, Fe and Co too low in energy beside many of their compounds, so one that has been made can seem unstable, most of all where that element is among its competing phases. In our tests, the formation energies of CoSb, Co₂P, Zr₂Co, HfCo₂, FeGe, FeSi and Cr₃Si lay about 0.1 to 0.2 eV per atom above measured ones, but those of Pt's alloys with Cr or Fe (CrPt₃, FePt, FePt₃ and Fe₃Pt) lay about as far below.", "r²SCAN can give a metal moments that are too large, or that the real one lacks, and can choose the wrong order."], "structure": {"cell": {"a": 4.281, "b": 12.81, "c": 6.055}, "sites": [["Ti", "4k", 0, 0, 0.2382], ["Ti", "8n", 0, 0.3287, 0.246], ["Fe", "2b", 0.5, 0, 0], ["Fe", "4i", 0, 0.1659, 0], ["Fe", "4j", 0, 0.1657, 0.5], ["Pt", "2c", 0.5, 0, 0.5]], "relaxed_in": "r²SCAN", "before_relaxation": {"source": "a calculated one from the Alexandria database", "space_group": "Cmmm", "cell": {"a": 4.232, "b": 12.656, "c": 6.045}, "sites": [["Ti", "4k", 0, 0, 0.2367], ["Ti", "8n", 0, 0.3281, 0.2458], ["Fe", "2b", 0.5, 0, 0], ["Fe", "4i", 0, 0.1663, 0], ["Fe", "4j", 0, 0.1665, 0.5], ["Pt", "2c", 0.5, 0, 0.5]]}}, "values": {"formation_energy_eV_per_atom": -0.361, "energy_above_hull_meV_per_atom": 17, "cohesive_energy_eV_per_atom": 5.12, "band_gap_eV": 0.0, "states_at_fermi_level_per_eV_per_atom": 0.63, "unenhanced_sommerfeld_coefficient_mJ_per_K2_per_mol_of_atoms": 1.48, "density_g_per_cm3": 7.62, "volume_Å3_per_atom": 13.84, "magnetic_order": "ferrimagnetic", "kind_of_order_is_decided_in_this_method": true, "net_moment_μB_per_formula_unit": 2.63, "formation_energy_with_spin_orbit_eV_per_atom": -0.363, "band_gap_with_spin_orbit_eV": 0.0, "states_at_fermi_level_with_spin_orbit_per_eV_per_atom": 0.62, "dimensions_of_bonding": 3, "is_polar": false, "nearest_neighbours_Å": {"Ti–Fe": 2.56, "Ti–Pt": 2.66}, "neighbours": {"Ti1": "6 Fe (2 at 2.57, 2 at 2.58 and 2 at 2.65 Å), 2 Pt at 2.66 Å and 6 Ti (1 at 2.88, 4 at 3.07 and 1 at 3.17 Å)", "Ti2": "7 Fe at 2.56 to 2.65 Å, 1 Pt at 2.68 Å and 6 Ti at 2.94 to 3.08 Å", "Fe1": "8 Ti (4 at 2.58 and 4 at 2.65 Å), 4 Fe at 3.02 Å and 2 Pt at 3.03 Å", "Fe2": "8 Ti (2 at 2.56, 2 at 2.57 and 4 at 2.61 Å) and 6 Fe (2 at 3.02, 2 at 3.03 and 2 at 3.04 Å)", "Fe3": "8 Ti (2 at 2.59, 4 at 2.64 and 2 at 2.65 Å), 2 Pt at 3.01 Å and 4 Fe (2 at 3.03 and 2 at 3.04 Å)", "Pt": "8 Ti (4 at 2.66 and 4 at 2.68 Å) and 6 Fe (4 at 3.01 and 2 at 3.03 Å)"}, "lowest_mixture_of_other_formulas": [{"formula": "TiFe2", "space_group": "Fd-3m", "share_of_atoms": 0.5, "formation_energy_eV_per_atom": -0.218, "structure_is_by_analogy": true}, {"formula": "Ti3Pt", "space_group": "Pm-3n", "share_of_atoms": 0.333, "formation_energy_eV_per_atom": -0.694, "structure_is_from": "the Materials Project"}, {"formula": "TiFe", "space_group": "Pm-3m", "share_of_atoms": 0.167, "formation_energy_eV_per_atom": -0.228, "structure_is_from": "the Materials Project"}], "energy_above_that_mixture_meV_per_atom": 17}, "notes_on_the_results": {"notes": ["The TiFe₂ in the mixture lies 7 meV per atom below a measured form, which is in space group P6_3/mmc (COD 1539904)."]}, "run_times": {"relaxation_and_ground_state": ["The learned potential PET-OMat, first guess at the structure, which DFT may not use (12 atoms): 9 s on 4 vCPUs (AMD EPYC).", "r²SCAN single point, 2 runs (12 atoms, spin-polarised): 58 s (72 k-points) and 1.8 min (216 k-points, light settings) on 4 vCPUs (Intel Xeon).", "r²SCAN relaxation, 3 runs (spin-polarised): from 22 s (12 atoms, 270 k-points, 7 steps) to 58 s (24 atoms, 270 k-points, 5 steps) on 16 vCPUs (AMD EPYC), summing to 2.1 min.", "r²SCAN single point, 6 runs (12 atoms, light settings): from 19 s (270 k-points) to 2.9 min (216 k-points, spin-polarised) on 4 vCPUs (Intel Xeon), summing to 5.5 min.", "r²SCAN single point, 88 runs (spin-polarised): from 7 s to 70 s (both of those: 12 atoms, 270 k-points, light settings) on 16 vCPUs, summing to 31 min.", "r²SCAN single point with band energies (12 atoms, 540 k-points, bands at 238 k-points, spin-polarised): 29 s on 16 vCPUs (AMD EPYC).", "r²SCAN single point with density of states (12 atoms, 144 k-points, 1,152-point k-mesh for the density of states, spin-polarised): 21 s on 16 vCPUs (Intel Xeon).", "r²SCAN+SOC single point with density of states (12 atoms, 144 k-points, 1,152-point k-mesh for the density of states): 69 s on 16 vCPUs (AMD EPYC).", "Together these used 9.9 vCPU-hours."]}}